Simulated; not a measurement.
{"formula": "Hf3Pt2AuZn3", "space_group": "P-62m", "property": "orbital make-up of the electronic states", "method": {"name": "r²SCAN, with Löwdin's projections of the states", "program": "our DFT code", "known_error": "In our tests on 61 crystals, our DFT code and VASP agreed within 0.05 eV on a centre and 1 point on a share nine times in ten, but another choice of orbitals often changes a share by 10 to 60% of itself, and typically moves a centre by 0.1 eV, or by 0.3 for an early metal's d and 0.7 for a metal's p."}, "notes": ["Our DFT code projects the states on free atoms' orbitals, made orthogonal by Löwdin's method, and our own script averages over energy, so counts and shares are approximate.", "A shell's centre is the mean energy of the middle 80% of its filled states, over all its element's atoms, and its marks are the means around their 10% and 90% points. Its count includes its share of the bonds, so a formally empty shell has one too.", "In our tests against measurement (in arXiv:1505.05245 and arXiv:2007.11150), r²SCAN put the d states of Zn and Cd 1.6 to 3.2 eV too high.", "Energies are from the Fermi level, and states are counted down to −12 eV, or −17 for Hf 5d and Zn 3d. A shell may have gaps between its marks, so its centre is a mean and needn't be a level. Weight in a distant band can pull a mark far out, and the centre too.", "Densities of states are of both spins, and are converged to about 5%, except beside narrow peaks and in dips. Those at the Fermi level are averaged over about 0.1 eV, so beside a steep edge they take in its tail.", "The rest of the states lies in shells that aren't named, such as most elements' outer s, or in no orbital, as between the atoms. Most metals' empty p shells aren't projected on, so their neighbours' counts and shares take in part of that weight.", "These states are calculated without spin–orbit coupling, which would split Au 5d, Hf 5d and Pt 5d."], "structure": {"cell": {"a": 7.234, "c": 3.425}, "sites": [["Hf", "3f", 0.4014, 0, 0], ["Pt", "2d", "1/3", "2/3", 0.5], ["Au", "1a", 0, 0, 0], ["Zn", "3g", 0.7272, 0, 0.5]], "relaxed_in": "r²SCAN", "starting_structure": "a calculated one from the Open Quantum Materials Database"}, "values": {"filled_shells": {"Hf 5d": {"electrons_per_atom": 3.2, "centre_eV": -2.77, "lower_mark_eV": -6.3, "upper_mark_eV": -0.4}, "Pt 5d": {"electrons_per_atom": 8.9, "centre_eV": -4.25, "lower_mark_eV": -5.7, "upper_mark_eV": -2.8}, "Au 5d": {"electrons_per_atom": 9.6, "centre_eV": -5.42, "lower_mark_eV": -7.3, "upper_mark_eV": -4.1}, "Zn 3d": {"electrons_per_atom": 9.9, "centre_eV": -7.44, "lower_mark_eV": -7.7, "upper_mark_eV": -6.5}}, "states_at_the_fermi_level_per_eV_per_atom": 0.59, "mean_states_per_eV_per_atom_in_ranges_from_the_fermi_level": {"−1.5 to 0 eV": 0.52, "−0.3 to 0 eV": 0.48, "0 to 0.3 eV": 0.46, "0 to 1.5 eV": 0.42}, "shares_at_the_fermi_level_percent": {"Hf 5d": 54, "Pt 5d": 7, "Au 5d": 2, "Zn 3d": 1, "the rest": 37}, "states_at_the_fermi_level_per_eV_per_atom_of_its_element": {"Hf 5d": 0.95, "Pt 5d": 0.18, "Au 5d": 0.08, "Zn 3d": 0.01}}, "ground_state": {"method": "r²SCAN", "program": "our DFT code", "energy_above_hull_meV_per_atom": 0, "magnetic_order": "none"}, "notes_on_the_results": {"notes": ["Within 1.5 eV of the Fermi level the density of states, per eV and atom and averaged over about 0.1 eV, is highest (0.85) at the upper end of that range. Within 1.5 eV of the Fermi level it is lowest (0.19) at +0.45 eV."]}, "run_times": {"this_property": ["Our DFT code, r²SCAN single point with density of states (9 atoms, 360 k-points, 2,299-point k-mesh for the density of states): 29 s on 16 vCPUs (AMD EPYC)."]}}